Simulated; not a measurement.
{"formula": "GdCrSeO6", "space_group": "P-31c", "property": "effective masses", "method": {"name": "r²SCAN+U without spin–orbit coupling or phonons, as the bare bands' conductivity masses, averaged over each edge's carriers at 300 K", "program": "The DFT code and BoltzTraP2 26.3.1"}, "notes": ["A carrier's mass is the harmonic mean over directions.", "The distance to the next band is the least at one k-point, among the states within 0.1 eV of the edge.", "The masses are averaged over magnetic domains.", "Spin–orbit coupling on its heavy atoms can change the masses markedly.", "The moments are held in their order, which a real crystal may have lost at 300 K. Another order, even of nearly the same energy, can halve or double a heavy mass.", "These masses can depend strongly on the U, and with the same U two codes differed by a quarter in one of our tests. Real carriers in such a crystal may hop as small polarons, which are left out.", "The remaining notes are on the crystal's structure and ground state.", "In our tests on oxides, the gap in r²SCAN with a U missed measured ones by 0.5 eV on average, and was about as often too wide as too narrow.", "r²SCAN+U can choose the wrong magnetic order, or give one to a crystal that really has none."], "caution": "Some of these results are doubtful; see the notes after them.", "values": {"electron_mass_mₑ": 2.0, "electron_masses_by_direction_mₑ": {"in the ab plane": 2.5, "along c": 1.5}, "electron_density_of_states_mass_mₑ": 2.2, "effective_density_of_conduction_states_at_300_K_per_cm3": 8e+19, "distance_to_the_next_conduction_band_of_its_spin_eV": 0.05, "hole_mass_mₑ": 8.1, "hole_masses_by_direction_mₑ": {"in the ab plane": 7.3, "along c": 11}, "hole_density_of_states_mass_mₑ": 10, "effective_density_of_valence_states_at_300_K_per_cm3": 8.1e+20, "distance_to_the_next_valence_band_of_its_spin_eV": 0.0}, "structure": {"cell": {"a": 4.985, "c": 9.812}, "sites": [["Gd", "2b", 0, 0, 0], ["Cr", "2c", "1/3", "2/3", 0.25], ["Se", "2d", "2/3", "1/3", 0.25], ["O", "12i", 0.0248, 0.3813, 0.6453]], "relaxed_in": "r²SCAN+U (U = 1 eV on Cr)", "starting_structure": "a calculated one from the Open Quantum Materials Database"}, "ground_state": {"method": "r²SCAN+U", "program": "dft", "energy_above_hull_meV_per_atom": 42, "magnetic_order": "antiferromagnetic"}, "notes_on_the_results": {"notes": ["The magnetic cell is twice as large as the crystal's primitive cell. That folds the bands, so the next band can be the same one, brought from another wavevector."], "on_the_method": {"known_error": "We have no test on magnets or on bands as narrow as its holes', whose masses depend strongly on the functional and the U, and whose real carriers often hop as small polarons."}}, "run_times": {"this_property": ["r²SCAN+U single point with band energies, 7 runs (36 atoms, 128 k-points, spin-polarised): from 45 s (bands at 48 k-points) to 2.2 min (bands at 291 k-points) on 16 vCPUs (AMD EPYC), summing to 12 min.", "BoltzTraP2, band interpolation and Boltzmann transport (36 atoms, 20 bands, 519 irreducible k-points): 8 s on 4 vCPUs (Intel Xeon).", "Together these used 3.2 vCPU-hours."]}}